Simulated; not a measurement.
{"formula": "Tl2ThSnS4", "space_group": "P2/m", "property": "Mössbauer parameters", "of": {"nucleus": "119Sn"}, "method": {"name": "r²SCAN+rVV10", "program": "dft", "known_error": "In our tests its isomer shifts missed 27 measured ones by 0.12 mm/s on average, and its splittings were typically a quarter off, and too large for tin(II)."}, "notes": ["The parameters are for atoms at rest. Velocities are for the γ ray of 23.87 keV. The splitting has the sign of eQVzz, for the excited level's tabulated quadrupole moment Q of −132 mb (Stone, IAEA, INDC(NDS)-0833, 2021).", "The isomer shift is against CaSnO₃ or SnO₂, from the density at the nucleus by a straight line that is fitted to the measured shifts of 27 sites. How well it ranks similar crystals hasn't been tested.", "Spin–orbit coupling is left out, which can move the gradients at and beside Tl, Th and Sn. In our tests it moved some heavy elements' by next to nothing, and Bi's in Bi₂Se₃ by over half.", "The remaining notes are on the crystal's structure and ground state.", "Without spin–orbit coupling, a narrow gap in r²SCAN+rVV10 of a compound of Sb, Te, Hg or Tl can be too wide as well as too narrow.", "With spin–orbit coupling a gap in r²SCAN+rVV10 is usually too narrow, so it needn't be nearer the real one than the gap without."], "structure": {"cell": {"a": 7.252, "b": 4.173, "c": 7.674, "beta": 107.82}, "sites": [["Tl", "1a", 0, 0, 0], ["Tl", "1e", 0.5, 0.5, 0], ["Th", "1f", 0, 0.5, 0.5], ["Sn", "1g", 0.5, 0, 0.5], ["S", "2m", 0.2261, 0, 0.7052], ["S", "2n", 0.2507, 0.5, 0.2934]], "relaxed_in": "r²SCAN+rVV10", "starting_structure": "a calculated one from the Alexandria database"}, "values": {"sites": {"Sn": {"isomer_shift_mm_per_s": 3.94, "quadrupole_splitting_mm_per_s": -0.23, "Vzz_1e21_V_per_m2": 2.7, "asymmetry": 0.42, "Vzz_axis": "towards a neighbouring S"}}}, "ground_state": {"method": "r²SCAN+rVV10", "program": "dft", "energy_above_hull_meV_per_atom": 49, "magnetic_order": "none"}, "notes_on_the_results": {"notes": ["By Löwdin's projections, Sn's valence shell holds 1.90 s and 1.58 p electrons, of which the p orbital along the axis of Vzz holds 0.51 electrons, and the two across it 0.54 each on average. These counts move charge from anions to cations, so they compare only between sites with like neighbours, and to about 0.03 electron. In our tests an imbalance of under 0.2 electron followed the gradient poorly. In a few test crystals an s electron was worth about +3.6 mm/s of shift, and a p electron −0.4."]}, "run_times": {"this_property": ["r²SCAN+rVV10 single point with electric field gradients (8 atoms, 168 k-points): 22 s on 4 vCPUs (Intel Xeon).", "r²SCAN+rVV10 single point (8 atoms, 168 k-points): 25 s on 4 vCPUs (Intel Xeon).", "Together these used 3.1 vCPU-minutes."]}}